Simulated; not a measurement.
{"formula": "CoFeS3", "space_group": "Cmc2_1", "property": "magnetic ground state among collinear orders", "method": {"name": "r²SCAN", "program": "dft", "known_error": "On metals of V to Ni other than oxides and halides in our tests, it told rightly whether a magnet has a net moment or is an antiferromagnet in 82 of 96, made strong magnets' net moments 14% too large on average, and gave moments to 13 of 22 that have no magnetic order. Its competing phases and elements may have used any of our builds. Put on one zero, their energies agreed within 0.13 meV per atom in nine of ten, but about one magnetic run in fifty ended in another state."}, "notes": ["The moments are spins alone, and a site's is that within a sphere whose radius is about 0.4 of its atom's shortest bond.", "Plain r²SCAN's moments in the antiferromagnetic metals that we tested were about right where the measured ones are large, but 1 to 2 μB too high where those are about 2 μB or less. Plain r²SCAN also gives moments, small or large, to many metals that have no magnetic order.", "Without a U, r²SCAN can turn an insulating sulfide or selenide with moments into a metal, as r²SCAN did GaV₄S₈ in our tests, though most such metals had no gap in HSE06 either."], "caution": "Some of these results are doubtful; see the notes after them.", "structure": {"cell": {"a": 3.312, "b": 17.487, "c": 4.623}, "sites": [["Co", "4a", 0, 0.0226, 0], ["Fe", "4a", 0, 0.3266, 0.0095], ["S", "4a", 0, 0.1341, 0.2157], ["S", "4a", 0, 0.2105, 0.8112], ["S", "4a", 0, 0.4446, 0.1977]], "relaxed_in": "r²SCAN", "starting_structure": "a calculated one from the Alexandria database"}, "values": {"magnetic_order": "antiferromagnetic", "kind_of_order_is_decided_in_this_method": true, "net_moment_μB_per_formula_unit": 0.0, "list_of_orders": [{"order": "the ground state's order (spins opposed in all of the Co–Co pairs at 2.44 Å and all at 3.29 Å)", "energy_meV_per_magnetic_atom": -32}, {"order": "spins opposed in none of the Co–Co pairs at 2.44 Å and all at 3.29 Å (0.5 μB on Co)", "energy_meV_per_magnetic_atom": -14.8}, {"order": "spins opposed in half of the Co–Co pairs at 2.44 Å and all at 3.29 Å (0.6 μB on Co)", "energy_meV_per_magnetic_atom": -12.9}, {"order": "spins opposed in half of the Co–Co pairs at 2.44 Å and none at 3.29 Å (0.4 μB on Co)", "energy_meV_per_magnetic_atom": -8.2}, {"order": "parallel spins (0.1 μB on Co)", "energy_meV_per_magnetic_atom": 0}]}, "ground_state": {"method": "r²SCAN", "program": "dft", "energy_above_hull_meV_per_atom": 118}, "notes_on_the_results": {"notes": ["By their coarse meshes of k-points, the list's energies can be several meV off.", "Spins are opposed in all of the Co–Co pairs at 2.44 Å and in all at 3.31 Å. The spins form alternating (112) layers, 1.9 Å apart.", "This is the lowest state found from 16 collinear starts. The list's distances and energies, per Co, are from rougher runs with fewer k-points, on the structure relaxed from parallel spins. With the two compared states relaxed and with the full k-points, this state lies 45 meV per Co below parallel spins. The list leaves out further states, from −0.9 up."]}}